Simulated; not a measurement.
{"formula": "KCe3S6", "space_group": "P2_1/m", "property": "plasma frequency and Fermi velocity", "method": {"name": "r²SCAN+rVV10", "program": "The DFT code and BoltzTraP2 26.3.1", "known_error": "In our tests on 28 metals, its plasma frequencies missed the measured ones by 13% in the median and were mostly too high, most of all in the magnets Fe and FeSn, at 1.7 and 2.6 times the measured."}, "notes": ["BoltzTraP2 interpolated the bands from 300 irreducible k-points. The sums over the Fermi surface are at 300 K, without spin–orbit coupling. The plasma frequency is Drude's, unscreened. All electrons are taken to have one mean free path λ, which isn't calculated. Correlations that make electrons heavier are left out.", "These are the figures of the magnetic order that is given, and can change much with that order.", "Where Ce's 4f states lie at the Fermi level, their correlation can make the real velocity and plasma frequency far lower.", "The remaining notes are on the crystal's structure and ground state.", "r²SCAN leaves the 4f electron of trivalent Ce at the Fermi level, which can make an insulator a metal. A partly filled 4f shell has several states in r²SCAN, and a calculation can end in one that is up to 0.1 eV per atom above the lowest.", "r²SCAN+rVV10 can give a metal moments that are too large, or that the real one lacks, and can choose the wrong order."], "caution": "Some of these results are doubtful; see the notes after them.", "structure": {"cell": {"a": 11.352, "b": 4.205, "c": 11.412, "beta": 107.18}, "sites": [["K", "2e", 0.0835, 0.25, 0.1919], ["Ce", "2e", 0.1611, 0.25, 0.5842], ["Ce", "2e", 0.4838, 0.25, 0.3263], ["Ce", "2e", 0.6895, 0.25, 0.0165], ["S", "2e", 0.1482, 0.25, 0.928], ["S", "2e", 0.3832, 0.25, 0.5257], ["S", "2e", 0.4604, 0.25, 0.0803], ["S", "2e", 0.6827, 0.25, 0.7696], ["S", "2e", 0.7242, 0.25, 0.2735], ["S", "2e", 0.9192, 0.25, 0.5829]], "relaxed_in": "r²SCAN+rVV10", "starting_structure": "a calculated one from the Alexandria database"}, "values": {"plasma_frequency_eV": 0.21, "rms_fermi_velocity_1e5_m_per_s": 0.17, "resistivity_times_mean_free_path_1e-16_ohm_m2": 207, "lowest_plasma_frequency_eV": 0.02, "highest_plasma_frequency_eV": 0.36, "resistivity_times_mean_free_path_along_best_axis_1e-16_ohm_m2": 74.7, "resistivity_times_mean_free_path_along_worst_axis_1e-16_ohm_m2": null, "spin_polarisation_of_current_percent": 26}, "ground_state": {"method": "r²SCAN+rVV10", "program": "dft", "energy_above_hull_meV_per_atom": 41, "magnetic_order": "ferrimagnetic", "kind_of_order_is_decided_in_this_method": false}, "notes_on_the_results": {"notes": ["Those differ slightly, which adds to the error of any difference between the runs, and can by itself fail a check.", "The plasma frequency is 0.36 eV along b, 0.10 along c and 0.02 normal to the bc plane, with a root mean square of 0.21.", "The resistivity times λ is 74.7 × 10⁻¹⁶ Ω m² along b, 993 at 2° from c and 13000 at 2° from the normal to the bc plane, with a harmonic mean of 207. A product of over 999 isn't given as a value, since it is only rough, and the k-mesh's noise can make it far too low.", "The mean plasma frequency is 0.17 eV for the majority spin and 0.13 eV for the minority spin, which add in squares. In these sums the two spins have 0.75 and 0.76 states per eV and atom, with root-mean-square velocities of 0.19 and 0.15 × 10⁵ m/s. With one relaxation time, the current's spin polarisation is 26%, in favour of the majority spin.", "A plasma frequency under 0.2 eV may be mostly the k-mesh's noise."]}, "run_times": {"this_property": ["r²SCAN+rVV10 single point with band energies, 6 runs (20 atoms, 180 k-points, spin-polarised): from 64 s (bands at 49 k-points) to 4.2 min (bands at 300 k-points) on 16 vCPUs (Intel Xeon), summing to 14 min.", "r²SCAN+rVV10 single point with band energies, 5 runs (20 atoms, 180 k-points, spin-polarised): from 6.1 min (bands at 117 k-points) to 11 min (bands at 320 k-points) on 16 vCPUs (Intel Xeon), summing to 40 min.", "BoltzTraP2, band interpolation and Boltzmann transport, 3 runs (20 atoms, 16 bands): from 4 s (117 irreducible k-points) to 5 s (300 irreducible k-points) on 4 vCPUs (AMD EPYC), summing to 14 s.", "Together these used 14 vCPU-hours."]}}